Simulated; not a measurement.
{"formula": "Fe2Pd9Cu", "space_group": "P4/mmm", "property": "magnetic ground state among collinear orders", "method": {"name": "r²SCAN", "program": "dft", "known_error": "On metals of V to Ni other than oxides and halides in our tests, it told rightly whether a magnet has a net moment or is an antiferromagnet in 82 of 96, made strong magnets' net moments 14% too large on average, and gave moments to 13 of 22 that have no magnetic order. Its competing phases and elements may have used any of our builds. Put on one zero, their energies agreed within 0.13 meV per atom in nine of ten, but about one magnetic run in fifty ended in another state."}, "notes": ["The moments are spins alone, and a site's is that within a sphere whose radius is about 0.4 of its atom's shortest bond.", "A label such as Pd1 counts that element's sites, in the structure's order.", "Moments that are too large can reverse the polarisation's sign, as they do in iron.", "r²SCAN puts the magnetic metals Cr, Fe and Co too low in energy beside many of their compounds, so one that has been made can seem unstable, most of all where that element is among its competing phases.", "In our tests r²SCAN made most magnetic metals' net moments too large, a few by over half. A weak moment can be several times too large, and even a large one may not be real."], "caution": "Some of these results are doubtful; see the notes after them.", "structure": {"cell": {"a": 3.859, "c": 11.53}, "sites": [["Fe", "2g", 0, 0, 0.3293], ["Pd", "1c", 0.5, 0.5, 0], ["Pd", "2e", 0, 0.5, 0.5], ["Pd", "2h", 0.5, 0.5, 0.3342], ["Pd", "4i", 0, 0.5, 0.1681], ["Cu", "1a", 0, 0, 0]], "relaxed_in": "r²SCAN", "starting_structure": "a calculated one from the Alexandria database"}, "values": {"magnetic_order": "ferromagnetic", "kind_of_order_is_decided_in_this_method": true, "net_moment_μB_per_formula_unit": 9.68, "magnetisation_T": 0.66, "site_moments_μB": {"Fe": 3.55, "Pd1": 0.28, "Pd2": 0.36, "Pd3": 0.35, "Pd4": 0.32}, "spin_polarisation_at_fermi_level_percent": -52, "list_of_orders": [{"order": "parallel spins", "energy_meV_per_magnetic_atom": 0}, {"order": "spins opposed in none of the Fe–Fe pairs at 3.86 Å, none at 3.94 Å and all at 7.59 Å", "energy_meV_per_magnetic_atom": 10.9}, {"order": "spins opposed in none of the Fe–Fe pairs at 3.86 Å, all at 3.94 Å and none at 7.59 Å", "energy_meV_per_magnetic_atom": 46}, {"order": "spins opposed in 1/4 of the Fe–Fe pairs at 3.86 Å, none at 3.94 Å and none at 7.59 Å", "energy_meV_per_magnetic_atom": 70}, {"order": "spins opposed in all of the Fe–Fe pairs at 3.86 Å, none at 3.94 Å and none at 7.59 Å", "energy_meV_per_magnetic_atom": 133}]}, "ground_state": {"method": "r²SCAN", "program": "dft", "energy_above_hull_meV_per_atom": 22}, "notes_on_the_results": {"notes": ["By their coarse meshes of k-points, the list's energies can be several meV off.", "The polarisation is averaged over about 0.1 eV, and is negative since it favours the minority spin.", "This is the lowest state found from 15 collinear starts. The list's distances and energies, per Fe, are from rougher runs with fewer k-points, on the structure relaxed from parallel spins. With the two compared states relaxed and with the full k-points, the best other state lies 24 meV per Fe higher. The list leaves out further states, from +92 up."]}}